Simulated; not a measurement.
{"formula": "VIrGa", "space_group": "Cmcm", "property": "relaxed structure and formation energy", "method": {"name": "r²SCAN", "program": "dft", "known_error": "On magnetic metals in our tests, it missed measured formation enthalpies by 0.08 eV per atom and volumes by 2% on average. Its competing phases and elements may have used any of our builds. Put on one zero, their energies agreed within 0.13 meV per atom in nine of ten, but about one magnetic run in fifty ended in another state."}, "notes": ["A learned potential took the relaxation's first steps, and DFT finished it. No distortion of lower symmetry was looked for, except any that an order of spins or orbitals brings, so the crystal may be unstable against one.", "The values with spin–orbit coupling rest on a further run, with no atom moved and the spins started along c. All the others leave it out.", "The hull is built from a list of measured and predicted phases of these elements, in the same method. Most of those were relaxed by a learned potential and then loosely by DFT, which in a few left the potential's cell as it was.", "In our tests the cohesive energies of 22 transition metals missed by 0.4 eV per atom on average, and a compound carries its elements' errors in proportion.", "The states at the Fermi level are averaged over about 0.1 eV.", "The formation energy is relative to bcc V, fcc Ir and α-Ga.", "Our list of phases has no other structure of this formula, so none was compared."], "caution": "Some of these results are doubtful; see the notes after them.", "structure": {"cell": {"a": 4.201, "b": 9.448, "c": 4.174}, "sites": [["V", "4c", 0, 0.0735, 0.25], ["Ir", "4c", 0, 0.4055, 0.25], ["Ga", "4c", 0, 0.7518, 0.25]], "relaxed_in": "r²SCAN", "before_relaxation": {"source": "a calculated one from the Alexandria database", "space_group": "Cmcm", "cell": {"a": 4.167, "b": 9.786, "c": 4.129}, "sites": [["V", "4c", 0, 0.0717, 0.25], ["Ir", "4c", 0, 0.4074, 0.25], ["Ga", "4c", 0, 0.7517, 0.25]]}}, "values": {"formation_energy_eV_per_atom": -0.507, "energy_above_hull_meV_per_atom": 35, "cohesive_energy_eV_per_atom": 5.38, "band_gap_eV": 0.0, "states_at_fermi_level_per_eV_per_atom": 0.5, "unenhanced_sommerfeld_coefficient_mJ_per_K2_per_mol_of_atoms": 1.18, "density_g_per_cm3": 12.54, "volume_Å3_per_atom": 13.81, "magnetic_order": "antiferromagnetic", "kind_of_order_is_decided_in_this_method": true, "net_moment_μB_per_formula_unit": 0.0, "formation_energy_with_spin_orbit_eV_per_atom": -0.499, "band_gap_with_spin_orbit_eV": 0.0, "states_at_fermi_level_with_spin_orbit_per_eV_per_atom": 0.51, "dimensions_of_bonding": 3, "is_polar": false, "nearest_neighbours_Å": {"V–V": 2.51, "Ir–Ga": 2.55}, "neighbours": {"V": "2 V at 2.51 Å, 7 Ir (2 at 2.63, 4 at 2.97 and 1 at 3.14 Å) and 5 Ga (2 at 2.66, 2 at 2.69 and 1 at 3.04 Å)", "Ir": "4 Ga (2 at 2.55 and 2 at 2.56 Å), 7 V (2 at 2.63, 4 at 2.97 and 1 at 3.14 Å) and 2 Ir at 2.75 Å", "Ga": "4 Ir (2 at 2.55 and 2 at 2.56 Å), 5 V (2 at 2.66, 2 at 2.69 and 1 at 3.04 Å) and 4 Ga at 2.96 Å"}, "lowest_mixture_of_other_formulas": [{"formula": "Ir3Ga5", "space_group": "P-4n2", "share_of_atoms": 0.533, "formation_energy_eV_per_atom": -0.517, "structure_is_from": "the Materials Project"}, {"formula": "V3Ir", "space_group": "Pm-3n", "share_of_atoms": 0.4, "formation_energy_eV_per_atom": -0.563, "structure_is_from": "the Materials Project"}, {"formula": "VIr", "space_group": "Cmmm", "share_of_atoms": 0.067, "formation_energy_eV_per_atom": -0.605, "structure_is_from": "the Materials Project"}], "energy_above_that_mixture_meV_per_atom": 35}, "notes_on_the_results": {"notes": ["Only some starts reach its moments, and DFT often gives such a metal moments that the real one lacks, so this one's may not be real."]}, "run_times": {"relaxation_and_ground_state": ["The learned potential PET-OMat, first guess at the structure, which DFT may not use (6 atoms): 8 s on 4 vCPUs (AMD EPYC).", "r²SCAN single point, 12 runs (6 atoms): from 8 s (576 k-points, light settings) to 32 s (576 k-points, spin-polarised, light settings) on 4 vCPUs (Intel Xeon), summing to 3.7 min.", "r²SCAN single point, 15 runs (12 atoms, spin-polarised): from 6 s (320 k-points, light settings) to 32 s (288 k-points, light settings) on 16 vCPUs, summing to 3.9 min.", "r²SCAN relaxation, 2 runs (6 atoms, 504 k-points, 7 steps): 27 s each on 4 vCPUs (Intel Xeon).", "r²SCAN relaxation, 4 runs (12 atoms, spin-polarised): from 16 s (288 k-points, 7 steps) to 38 s (240 k-points, 7 steps) on 16 vCPUs, summing to 1.9 min.", "r²SCAN single point with band energies (12 atoms, 576 k-points, bands at 246 k-points, spin-polarised): 19 s on 16 vCPUs (AMD EPYC).", "r²SCAN single point with density of states (12 atoms, 147 k-points, 1,176-point k-mesh for the density of states, spin-polarised): 19 s on 16 vCPUs (Intel Xeon).", "r²SCAN+SOC single point with density of states (12 atoms, 147 k-points, 1,176-point k-mesh for the density of states): 1.9 min on 16 vCPUs (Intel Xeon).", "Together these used 2.5 vCPU-hours."]}}